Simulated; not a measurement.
{"formula": "AgPd2F6", "space_group": "P4_2/mnm", "property": "Bader charges", "method": {"name": "r²SCAN, with Bader's analysis of the density", "program": "our DFT code", "known_error": "In our tests on over 100 crystals, our DFT code's and VASP's mean charges of an element differed by 0.01 e in the median, and by about 0.3 e at most, in perchlorates, where our DFT code's match a calculation with all the electrons."}, "notes": ["Sites are numbered by element in the order of the structure's list, and are given only where an element's atoms differ by 0.05 e or more.", "A range is over the atoms of one site, which the magnetic order or its distortion makes unlike.", "A Bader charge is not an oxidation state: in a salt it's usually smaller, and in an alloy it also counts how the atoms share the space.", "Our own script averages the atoms' charges, and gives any maximum of the density on a bond between two like atoms of a non-metal or metalloid to those atoms.", "The remaining notes are on the crystal's structure and ground state.", "r²SCAN can choose the wrong magnetic order, or give one to a crystal that really has none."], "caution": "The crystal's structure or ground state is in some doubt; see the notes after the results.", "values": {"mean_charges_e": {"Ag": 0.96, "Pd": 1.43, "F": -0.64}, "charges_of_unlike_sites_e": {"Pd": {"from": 1.35, "to": 1.52}}, "mean_basin_volumes_Å3": {"Ag": 17.6, "Pd": 14.2, "F": 13.7}}, "structure": {"cell": {"a": 4.992, "c": 10.284}, "sites": [["Ag", "2a", 0, 0, 0], ["Pd", "4e", 0, 0, 0.3314], ["F", "4f", 0.3199, 0.3199, 0], ["F", "8j", 0.2903, 0.2903, 0.3218]], "relaxed_in": "r²SCAN", "starting_structure": "a calculated one from the Alexandria database"}, "ground_state": {"method": "r²SCAN", "program": "our DFT code", "energy_above_hull_meV_per_atom": 42, "magnetic_order": "antiferromagnetic"}, "notes_on_the_results": {"notes": ["The remaining notes are on the crystal's structure and ground state.", "In its magnetic order, a distortion shifts atoms by up to 0.07 Å, which is averaged out in the structure that is given.", "Without a U, the gap in r²SCAN of a compound with moments on an open d shell can be several times too narrow."]}, "run_times": {"this_property": ["Our DFT code, r²SCAN single point with Bader charges (36 atoms, 256 k-points, spin-polarised): 3.2 min on 16 vCPUs (AMD EPYC)."]}}